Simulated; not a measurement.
{"formula": "HfMn4Ga", "space_group": "F-43m", "property": "plasma frequency and Fermi velocity", "method": {"name": "r²SCAN", "program": "The DFT code and BoltzTraP2 26.3.1", "known_error": "In our tests on 28 metals, its plasma frequencies missed the measured ones by 13% in the median and were mostly too high, most of all in the magnets Fe and FeSn, at 1.7 and 2.6 times the measured."}, "notes": ["BoltzTraP2 interpolated the bands from 126 irreducible k-points. The sums over the Fermi surface are at 300 K, without spin–orbit coupling, averaged over magnetic domains. The plasma frequency is Drude's, unscreened. All electrons are taken to have one mean free path λ, which isn't calculated. Correlations that make electrons heavier are left out.", "These are the figures of the magnetic order that is given, and can change much with that order.", "The remaining notes are on the crystal's structure and ground state.", "r²SCAN can give a metal moments that are too large, or that the real one lacks, and can choose the wrong order."], "caution": "The crystal's structure or ground state is in some doubt; see the notes after the results.", "structure": {"cell": {"a": 7.013}, "sites": [["Hf", "4a", 0, 0, 0], ["Mn", "16e", 0.6234, 0.6234, 0.6234], ["Ga", "4c", 0.25, 0.25, 0.25]], "relaxed_in": "r²SCAN", "starting_structure": "a calculated one from the Alexandria database"}, "values": {"plasma_frequency_eV": 2.0, "rms_fermi_velocity_1e5_m_per_s": 1.95, "resistivity_times_mean_free_path_1e-16_ohm_m2": 26.8}, "ground_state": {"method": "r²SCAN", "program": "dft", "energy_above_hull_meV_per_atom": 126, "magnetic_order": "antiferromagnetic"}, "notes_on_the_results": {"notes": ["On their own k-mesh, these sums have 0.58 states per eV and atom at the Fermi level.", "The remaining notes are on the crystal's structure and ground state.", "In its magnetic order, a distortion strains the crystal by up to 0.9% and shifts atoms by up to 0.03 Å, which is averaged out in the structure that is given."]}, "run_times": {"this_property": ["r²SCAN single point with band energies, 3 runs (12 atoms, 490 k-points, spin-polarised): from 63 s (bands at 60 k-points) to 66 s (bands at 126 k-points) on 16 vCPUs (Intel Xeon), summing to 3.2 min.", "BoltzTraP2, band interpolation and Boltzmann transport, 2 runs (12 atoms, 14 bands): 5 s (60 irreducible k-points) and 5 s (126 irreducible k-points) on 4 vCPUs (AMD EPYC).", "Together these used 52 vCPU-minutes."]}}